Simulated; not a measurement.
{"formula": "K2LiEuI6", "space_group": "Fm-3m", "property": "magnetic ordering temperature, exchange couplings and magnons", "method": {"name": "r²SCAN+U (U = 5.4 eV on Eu) linear response, with a classical Monte Carlo", "program": "The DFT code and UppASD 6.0.2"}, "notes": ["The spins are turned slightly, with all the electrons free to relax, and the energy is mapped on E = −Σ J e·e over pairs of unit vectors, so a positive J favours parallel spins.", "The Curie–Weiss temperature is much rougher than an ordering temperature, and can have the wrong sign where couplings compete.", "A coupling's neighbours are the number of such pairs that an atom of its first site has, on average.", "The values leave out spin–orbit coupling.", "The remaining notes are on the crystal's structure and ground state.", "r²SCAN can make the volume of a compound of divalent Eu 5% too small."], "caution": "Some of these results are doubtful; see the notes after them.", "values": {"curie_temperature_K": 9.3, "mean_field_temperature_K": 12, "curie_weiss_temperature_K": 12, "model_keeps_the_order": true, "magnon_bandwidth_meV": 1.9, "mean_spins_with_what_they_induce_μB": {"Eu": 6.09}, "chief_couplings": [{"pair": "Eu–Eu", "distance_Å": 8.39, "neighbours": 6, "J_meV": 0.47}, {"pair": "Eu–Eu", "distance_Å": 8.39, "neighbours": 6, "J_meV": 0.11}, {"pair": "Eu–Eu", "distance_Å": 14.54, "neighbours": 6, "J_meV": -0.03}, {"pair": "Eu–Eu", "distance_Å": 14.54, "neighbours": 18, "J_meV": 0.01}, {"pair": "Eu–Eu", "distance_Å": 16.79, "neighbours": 6, "J_meV": -0.06}, {"pair": "Eu–Eu", "distance_Å": 16.79, "neighbours": 6, "J_meV": 0.0}]}, "structure": {"cell": {"a": 11.871}, "sites": [["K", "8c", 0.25, 0.25, 0.25], ["Li", "4a", 0, 0, 0], ["Eu", "4b", 0.5, 0.5, 0.5], ["I", "24e", 0.2422, 0, 0]], "relaxed_in": "r²SCAN+rVV10", "starting_structure": "a guess, made by putting other elements into a known structure and scaling its cell"}, "ground_state": {"method": "r²SCAN+rVV10", "program": "dft", "energy_above_hull_meV_per_atom": 99, "magnetic_order": "ferromagnetic"}, "notes_on_the_results": {"notes": ["An oxide or a halide without a gap is often a false metal, whose couplings can be far from the real crystal's.", "Europium's couplings are weak, so they can be sensitive to the PAW data, to the U, and to the orbitals on which that acts, which here are orthogonalised pseudo-atomic ones.", "In this calculation it is a metal.", "All of one atom's couplings add up to: Eu +3.19 meV. The model fades them out between 12 and 24 Å, and each sum is of the faded ones, though the chief couplings are given whole. Pairs that the crystal's symmetry relates have different couplings in this order, which no Heisenberg model on a rigid lattice would give. One cause may be that the order strains the cell, so that the pairs' lengths differ from those listed by up to 0.18 Å. The couplings are therefore averaged for all but the magnons, and then add up to: Eu +3.20 meV.", "In the model this order is stable against every small turn, so no spiral, canting or other order lies lower.", "The magnons are from linear spin-wave theory without anisotropy, and the stiffness D of ħω = Dq² is 9.3 meV Å². That is an exchange stiffness A of 0.05 pJ/m. But the long waves depend too much on distant couplings for that to be given as a value. The higher magnons would be broadened by the electrons' spin flips.", "The response is on a k-mesh of 216 points, with a smearing of 0.1 eV. The DFT code warned that another state, with a gap, may lie lower.", "A metal's distant couplings converge slowly. In our test on 142 metals of up to 16 atoms, by the force theorem, a k-mesh 1.5 times as fine, with the couplings faded out by 36 Å, changed the mean-field temperature by a median 1%. It changed those stiffnesses and magnon speeds that we would give as values by a median 3%, and one in ten by over 14%, and it reversed the order's stability against small turns in 9 of the metals.", "The remaining notes are on the crystal's structure and ground state.", "A distortion to a lower symmetry strains the crystal by up to 1.5%, which is averaged out in the structure that is given.", "r²SCAN puts europium's filled 4f states too high, which often closes a gap, and then makes its magnetic order unreliable. In that functional the crystal's electrons nearly fill whole bands, so the real one may well be a semiconductor.", "r²SCAN+rVV10 can choose the wrong magnetic order in a metal."]}, "run_times": {"this_property": ["r²SCAN+U single point (10 atoms, 50 k-points, spin-polarised, light settings): 49 s on 4 vCPUs (Intel Xeon).", "r²SCAN+U single point with exchange couplings (10 atoms, 6×6×6 k-mesh, spin-polarised): 9.9 min on 8 vCPUs (Intel Xeon).", "UppASD, classical Heisenberg Monte Carlo temperature scan with the model's ground state and spin waves (1 spin and 70 couplings per cell, supercells of some thousands of spins): 89 s on 2 vCPUs (AMD EPYC).", "Together these used 85 vCPU-minutes."]}}